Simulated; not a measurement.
{"series": "Ru(cyclo[C(CH2CH2)CHCHCHCH])*, on the clean faces of conductors", "what_changes": "the face", "about": "These values are gathered from the members' own records, and the series may have further members that aren't given here. A pair of members is compared in the methods that have both. The methods disagree on it if two put it in opposite orders, each by more than any stated margin, and it's otherwise too close to tell if one is within that margin. Signs are counted likewise. A percentage is null where the mean size is within the margin. Agreement between methods doesn't show that they're right.", "quantities": [{"quantity": "the energy of Ru(solid) + 7 CH4(g) → Ru(cyclo[C(CH2CH2)CHCHCHCH])* + 10 H2(g), in eV", "methods_and_checks": ["Plane-wave PAW DFT. rev-vdW-DF2 made the structures and vibrations, from starts that learned potentials proposed, and r²SCAN+rVV10, optB88-vdW and RPBE are single points on those structures. optB88-vdW is close kin to rev-vdW-DF2, so their agreement shows little, and RPBE has no dispersion, so it binds large fragments too weakly. A star marks what is adsorbed. Each fragment is alone in its cell on a clean face, where a film that grows is crowded and rough. Energies are electronic, with no zero-point energy unless they say so. Against 9 binding energies of H, O and small molecules on Ru, Rh and Ir, derived from measurements, the mean absolute error was 0.33 eV (29% of the mean size) in rev-vdW-DF2, 0.49 (43%) in r²SCAN+rVV10, 0.33 (29%) in optB88-vdW and 0.29 (25%) in RPBE. In rev-vdW-DF2, all of them were too strong. RPBE's error is mostly that of NH₃ and two alkanes, which it binds too weakly or not at all. In rev-vdW-DF2, 7 differences between them of over 0.2 eV (0.61 on average) were 25% off, and 100% had the right sign. So rev-vdW-DF2 missed our pass mark (0.2 eV and 25%, with differences under 50% off and 85% right in sign). Trends between faces are barely tested. No measured case had a halogen, a precursor or a large ligand, or was on Mo or a compound. In all 26 whole reactions that were checked against tabulated enthalpies (of metal halides, carbonyls and RuO₄), all four methods put the way from the gaseous precursor to the film too far uphill, by a mean 1.6 to 1.9 eV a molecule (47% to 57% of the mean size). Their spread doesn't show this error, and how it's shared among the steps is unknown."], "members": [{"member": "Ru(10-11)", "rev-vdW-DF2": 5.63, "r²SCAN+rVV10": 6.24, "optB88-vdW": 5.64, "RPBE": 7.83}, {"member": "RuAl(110)", "rev-vdW-DF2": 6.49, "r²SCAN+rVV10": 7.1, "optB88-vdW": 6.58, "RPBE": 8.65}], "agreement": {"margin": 0.05, "all methods but RPBE": {"on_each_member's_sign": {"agree": 2, "disagree": 0}, "on_each_pair's_order": {"agree": 1, "disagree": 0}}, "all methods": {"on_each_member's_sign": {"agree": 2, "disagree": 0}, "on_each_pair's_order": {"agree": 1, "disagree": 0}}, "r²SCAN+rVV10 against rev-vdW-DF2": {"on_each_member's_sign": {"agree": 2, "disagree": 0}, "on_each_pair's_order": {"agree": 1, "disagree": 0}, "mean_difference": 0.61, "mean_absolute_difference_as_percent_of_the_mean_size": 10.1, "mean_absolute_difference_in_changes_between_members_as_percent_of_their_mean_size": 0.0}, "optB88-vdW against rev-vdW-DF2": {"on_each_member's_sign": {"agree": 2, "disagree": 0}, "on_each_pair's_order": {"agree": 1, "disagree": 0}, "mean_difference": 0.05, "mean_absolute_difference_as_percent_of_the_mean_size": 0.8, "mean_absolute_difference_in_changes_between_members_as_percent_of_their_mean_size": 9.3}, "RPBE against rev-vdW-DF2": {"on_each_member's_sign": {"agree": 2, "disagree": 0}, "on_each_pair's_order": {"agree": 1, "disagree": 0}, "mean_difference": 2.18, "mean_absolute_difference_as_percent_of_the_mean_size": 36.0, "mean_absolute_difference_in_changes_between_members_as_percent_of_their_mean_size": 4.7}}}]}